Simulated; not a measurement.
{"series": "Capture at the levels of In_Ga–v_Ga in β-Ga₂O₃", "what_changes": "the charge", "about": "These values are gathered from the members' own records, and the series may have further members that aren't given here. A pair of members is compared in the methods that have both. The methods disagree on it if two put it in opposite orders, each by more than any stated margin, and it's otherwise too close to tell if one is within that margin. Signs are counted likewise. A percentage is null where the mean size is within the margin. Agreement between methods doesn't show that they're right.", "quantities": [{"quantity": "the level above the valence band, in eV", "methods_and_checks": ["DFT, in supercells of 120 to 224 sites, with the screened hybrid HSE06, r²SCAN with 1/ε∞ of exact exchange (DD-r²SCAN), the middle-range hybrid HISS and plain r²SCAN. Each has its own band edges and its own curves, along the line between the two charges' minima. A small v is a vacancy. HSE06's levels passed their lab check, missing 55 measured ones, mostly in Si, Ge and GaN, by 0.13 eV on average (10% of the gap), while HISS's and r²SCAN's failed it. HSE06's differences within a host missed by 0.14 eV, nearly their own mean size, its only three in oxides were about 0.4 eV too shallow, and no gate oxide or silicon nitride was checked."], "members": [{"member": "(0/-1)", "note": "It lies on site 1 of Ga's 2 kinds (4 O at a mean 1.84 Å in the crystal) and site 2 of Ga's 2 kinds (6 O at a mean 2.00 Å in the crystal). Its own record has further notes. The search for starts, in HSE06 or r²SCAN, met a state well under its own lowest In_Ga–v_Ga(0), at this charge or another, in which the host had rearranged further or another defect had formed. That state wasn't taken as a start.", "HSE06": 1.18, "DD-r²SCAN": 1.91, "HISS": 1.71, "r²SCAN": 0.46}, {"member": "(-1/-2)", "note": "It lies on site 1 of Ga's 2 kinds (4 O at a mean 1.84 Å in the crystal) and site 2 of Ga's 2 kinds (6 O at a mean 2.00 Å in the crystal). Its own record has further notes.", "HSE06": 2.14, "DD-r²SCAN": 2.99, "HISS": 2.83, "r²SCAN": 1.28}, {"member": "(-2/-3)", "note": "It lies on site 1 of Ga's 2 kinds (4 O at a mean 1.84 Å in the crystal) and site 2 of Ga's 2 kinds (6 O at a mean 2.00 Å in the crystal). Its own record has further notes.", "HSE06": 2.3, "DD-r²SCAN": 3.14, "HISS": 2.97, "r²SCAN": 1.44}], "agreement": {"margin": 0.03, "all methods": {"on_each_member's_sign": {"disagree": 0}, "on_each_pair's_order": {"disagree": 0}}, "DD-r²SCAN against HSE06": {"on_each_member's_sign": {"disagree": 0}, "on_each_pair's_order": {"disagree": 0}, "mean_difference": 0.807, "mean_absolute_difference_as_percent_of_the_mean_size": 43.1, "mean_absolute_difference_in_changes_between_members_as_percent_of_their_mean_size": 10.7}, "HISS against HSE06": {"on_each_member's_sign": {"disagree": 0}, "on_each_pair's_order": {"disagree": 0}, "mean_absolute_difference_as_percent_of_the_mean_size": 33.6, "mean_absolute_difference_in_changes_between_members_as_percent_of_their_mean_size": 14.3}, "r²SCAN against HSE06": {"on_each_member's_sign": {"disagree": 0}, "on_each_pair's_order": {"disagree": 0}, "mean_difference": -0.813, "mean_absolute_difference_as_percent_of_the_mean_size": 43.4, "mean_absolute_difference_in_changes_between_members_as_percent_of_their_mean_size": 12.5}}}, {"quantity": "the mean of the two charges' relaxation energies, in eV", "methods_and_checks": ["DFT, in supercells of 120 to 224 sites, with the screened hybrid HSE06, r²SCAN with 1/ε∞ of exact exchange (DD-r²SCAN), the middle-range hybrid HISS and plain r²SCAN. Each has its own band edges and its own curves, along the line between the two charges' minima. A small v is a vacancy. These missed their lab check: 20 in HSE06, mostly in GaN, were too large by 0.17 eV on average (53% of their mean), as an offset and not a factor, though changes within a host were good to 28%."], "members": [{"member": "(0/-1)", "note": "It lies on site 1 of Ga's 2 kinds (4 O at a mean 1.84 Å in the crystal) and site 2 of Ga's 2 kinds (6 O at a mean 2.00 Å in the crystal). Its own record has further notes. r²SCAN's rests on an extended curve.", "HSE06": 1.23, "DD-r²SCAN": 1.4, "HISS": 1.49, "r²SCAN": 0.75}, {"member": "(-1/-2)", "note": "It lies on site 1 of Ga's 2 kinds (4 O at a mean 1.84 Å in the crystal) and site 2 of Ga's 2 kinds (6 O at a mean 2.00 Å in the crystal). Its own record has further notes.", "HSE06": 1.26, "DD-r²SCAN": 1.38, "HISS": 1.43, "r²SCAN": 0.84}, {"member": "(-2/-3)", "note": "It lies on site 1 of Ga's 2 kinds (4 O at a mean 1.84 Å in the crystal) and site 2 of Ga's 2 kinds (6 O at a mean 2.00 Å in the crystal). Its own record has further notes.", "HSE06": 1.26, "DD-r²SCAN": 1.35, "HISS": 1.41, "r²SCAN": 0.98}], "agreement": {"margin": 0.03, "all methods": {"on_each_member's_sign": {"disagree": 0}, "on_each_pair's_order": {"agree": 0}}, "DD-r²SCAN against HSE06": {"on_each_member's_sign": {"disagree": 0}, "on_each_pair's_order": {"agree": 0, "disagree": 0}, "mean_difference": 0.127, "mean_absolute_difference_as_percent_of_the_mean_size": 10.1, "mean_absolute_difference_in_changes_between_members_as_percent_of_their_mean_size": null}, "HISS against HSE06": {"on_each_member's_sign": {"disagree": 0}, "on_each_pair's_order": {"agree": 0, "disagree": 0}, "mean_difference": 0.193, "mean_absolute_difference_as_percent_of_the_mean_size": 15.5, "mean_absolute_difference_in_changes_between_members_as_percent_of_their_mean_size": null}, "r²SCAN against HSE06": {"on_each_member's_sign": {"disagree": 0}, "on_each_pair's_order": {"agree": 0, "disagree": 0}, "mean_difference": -0.393, "mean_absolute_difference_as_percent_of_the_mean_size": 31.5, "mean_absolute_difference_in_changes_between_members_as_percent_of_their_mean_size": null}}}, {"quantity": "the classical barrier to capturing an electron, in eV, where the level is in the gap and the curves give one under 2.5", "methods_and_checks": ["DFT, in supercells of 120 to 224 sites, with the screened hybrid HSE06, r²SCAN with 1/ε∞ of exact exchange (DD-r²SCAN), the middle-range hybrid HISS and plain r²SCAN. Each has its own band edges and its own curves, along the line between the two charges' minima. A small v is a vacancy. These missed their lab check: half of 16 in HSE06 were 0.12 to 2.3 eV where the measured activation energy is under 0.09, so a high one doesn't show that the real capture is slow."], "members": [{"member": "(0/-1)", "note": "It lies on site 1 of Ga's 2 kinds (4 O at a mean 1.84 Å in the crystal) and site 2 of Ga's 2 kinds (6 O at a mean 2.00 Å in the crystal). Its own record has further notes. HSE06's, DD-r²SCAN's, HISS's and r²SCAN's rest on an extended curve."}, {"member": "(-1/-2)", "note": "It lies on site 1 of Ga's 2 kinds (4 O at a mean 1.84 Å in the crystal) and site 2 of Ga's 2 kinds (6 O at a mean 2.00 Å in the crystal). Its own record has further notes. HSE06's, DD-r²SCAN's and HISS's rest on an extended curve."}, {"member": "(-2/-3)", "note": "It lies on site 1 of Ga's 2 kinds (4 O at a mean 1.84 Å in the crystal) and site 2 of Ga's 2 kinds (6 O at a mean 2.00 Å in the crystal). Its own record has further notes.", "HSE06": 0.07, "r²SCAN": 0.04}]}, {"quantity": "the classical barrier to capturing a hole, in eV, where the level is in the gap and the curves give one under 2.5", "methods_and_checks": ["DFT, in supercells of 120 to 224 sites, with the screened hybrid HSE06, r²SCAN with 1/ε∞ of exact exchange (DD-r²SCAN), the middle-range hybrid HISS and plain r²SCAN. Each has its own band edges and its own curves, along the line between the two charges' minima. A small v is a vacancy. These missed their lab check: half of 16 in HSE06 were 0.12 to 2.3 eV where the measured activation energy is under 0.09, so a high one doesn't show that the real capture is slow."], "members": [{"member": "(0/-1)", "note": "It lies on site 1 of Ga's 2 kinds (4 O at a mean 1.84 Å in the crystal) and site 2 of Ga's 2 kinds (6 O at a mean 2.00 Å in the crystal). Its own record has further notes. HSE06's, DD-r²SCAN's, HISS's and r²SCAN's rest on an extended curve.", "HSE06": 0.0, "DD-r²SCAN": 0.08, "HISS": 0.04, "r²SCAN": 0.01}, {"member": "(-1/-2)", "note": "It lies on site 1 of Ga's 2 kinds (4 O at a mean 1.84 Å in the crystal) and site 2 of Ga's 2 kinds (6 O at a mean 2.00 Å in the crystal). Its own record has further notes. HSE06's, DD-r²SCAN's, HISS's and r²SCAN's rest on an extended curve.", "r²SCAN": 0.06}, {"member": "(-2/-3)", "note": "It lies on site 1 of Ga's 2 kinds (4 O at a mean 1.84 Å in the crystal) and site 2 of Ga's 2 kinds (6 O at a mean 2.00 Å in the crystal). Its own record has further notes. HSE06's, DD-r²SCAN's and HISS's rest on an extended curve."}]}]}